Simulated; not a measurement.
{"formula": "SnGe2As3", "space_group": "C2/m", "property": "orbital make-up of the electronic states", "method": {"name": "r²SCAN+rVV10, with Löwdin's projections of the states", "program": "our DFT code", "known_error": "In our tests on 61 crystals, our DFT code and VASP agreed within 0.05 eV on a centre and 1 point on a share nine times in ten, but another choice of orbitals often changes a share by 10 to 60% of itself, and typically moves a centre by 0.1 eV, or by 0.3 for an early metal's d and 0.7 for a metal's p."}, "notes": ["Our DFT code projects the states on free atoms' orbitals, made orthogonal by Löwdin's method, and our own script averages over energy, so counts and shares are approximate.", "A shell's centre is the mean energy of the middle 80% of its filled states, over all its element's atoms, and its marks are the means around their 10% and 90% points. Its count includes its share of the bonds, so a formally empty shell has one too.", "Energies are from the valence-band top, and states are counted down to −17 eV. A shell may have gaps between its marks, so its centre is a mean and needn't be a level. Weight in a distant band can pull a mark far out, and the centre too.", "The shares of the highest filled and the lowest empty state are means over any states that are degenerate with them. Those within 0.3 eV can differ, since a flatter band nearby can outweigh that state.", "The rest of the states lies in shells that aren't named, such as most elements' outer s, or in no orbital, as between the atoms.", "These states are calculated without spin–orbit coupling, which would split Sn 5p."], "caution": "The crystal's structure or ground state is in some doubt; see the notes after the results.", "structure": {"cell": {"a": 16.447, "b": 3.865, "c": 9.736, "beta": 103.03}, "sites": [["Sn", "4i", 0.2476, 0, 0.2867], ["Ge", "4i", 0.1251, 0, 0.4213], ["Ge", "4i", 0.4326, 0, 0.9137], ["As", "4i", 0.15, 0, 0.0319], ["As", "4i", 0.1432, 0, 0.6786], ["As", "4i", 0.4645, 0, 0.6754]], "relaxed_in": "r²SCAN+rVV10", "starting_structure": "a calculated one, made by putting other elements into a structure from the Materials Project or the Crystallography Open Database and relaxing it with the learned potential PET-OMat"}, "values": {"filled_shells": {"Sn 5s": {"electrons_per_atom": 1.3, "centre_eV": -8.04, "lower_mark_eV": -12.5, "upper_mark_eV": -4.2}, "Sn 5p": {"electrons_per_atom": 2.3, "centre_eV": null, "lower_mark_eV": null, "upper_mark_eV": -1.4}, "Ge 4s": {"electrons_per_atom": 1.4, "centre_eV": -9.34, "lower_mark_eV": -13.1, "upper_mark_eV": -5.3}, "Ge 4p": {"electrons_per_atom": 2.5, "centre_eV": null, "lower_mark_eV": null, "upper_mark_eV": -1.7}, "As 4s": {"electrons_per_atom": 1.7, "centre_eV": -10.79, "lower_mark_eV": -13.1, "upper_mark_eV": -4.4}, "As 4p": {"electrons_per_atom": 3.4, "centre_eV": -3.32, "lower_mark_eV": -7.5, "upper_mark_eV": -1.4}}, "shares_within_0.3_eV_of_the_valence_band_top_percent": {"As 4p": 55, "Sn 5p": 16, "Ge 4p": 13, "As 4s": 9, "Ge 4s": 3, "Sn 5s": 1, "the rest": 2}, "shares_within_0.3_eV_of_the_conduction_band_bottom_percent": {"As 4p": 32, "Ge 4p": 22, "As 4s": 17, "Ge 4s": 16, "Sn 5s": 5, "Sn 5p": 4, "the rest": 5}, "shares_of_the_highest_filled_state_percent": {"As 4p": 58, "Sn 5p": 15, "Ge 4p": 13, "As 4s": 9, "Ge 4s": 3, "the rest": 2}, "shares_of_the_lowest_empty_state_percent": {"As 4p": 27, "Ge 4p": 21, "As 4s": 21, "Ge 4s": 16, "Sn 5s": 8, "Sn 5p": 2, "the rest": 5}}, "ground_state": {"method": "r²SCAN+rVV10", "program": "our DFT code", "energy_above_hull_meV_per_atom": 30, "magnetic_order": "none"}, "notes_on_the_results": {"notes": ["Part of Sn 5p lies far down, among the s bands, which pull its lower mark down to −11.6 eV, and can pull its centre too, which comes out at −4.32 eV, so neither is given as a value.", "Part of Ge 4p lies far down, among the s bands, which pull its lower mark down to −11.2 eV, and can pull its centre too, which comes out at −4.43 eV, so neither is given as a value.", "The remaining notes are on the crystal's structure and ground state.", "In r²SCAN+rVV10, a gap as narrow as this crystal's is often half the real one, or less."]}, "run_times": {"this_property": ["Our DFT code, r²SCAN+rVV10 single point with density of states (12 atoms, 192 k-points, 1,350-point k-mesh for the density of states): 61 s on 16 vCPUs (AMD EPYC)."]}}